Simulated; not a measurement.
{"material": "amorphous Si₅₇B₄₃ oxide", "nominal_atomic_percent": {"B": 15.44, "O": 64.09, "Si": 20.47}, "how_its_cells_were_made": "The learned potential PET-MAD-S 1.6 cooled 6 melts of about 103 atoms (starting temperature 4400 to 4500 K) at 120 K/ps, with its pressure corrected to DFT's, to 45% of their starting temperature, and then to 300 K in a few ps. VASP, in r²SCAN+rVV10 without spin, then relaxed each glass's atoms and volume at 0 K. Springs kept the hot anions from pairing. So fast a quench leaves more disorder than a real glass has, and the composition may really crystallise or unmix.", "cell": "Number 5 of 6. One cell's values scatter about the glass's.", "atoms_in_the_cell": {"B": 16, "O": 66, "Si": 21}, "structure": {"method": "A learned potential's quench, last relaxed in r²SCAN+rVV10 by our DFT code.", "cubic_cell_side_angstrom": 11.501, "positions_angstrom": {"B": [[7.59, 6.83, 2.8], [3.49, 7.63, 1.28], [3.24, 8.68, 9.2], [6.18, 7.99, 6.97], [8.84, 10.98, 11.25], [7.68, 6.28, 6.47], [4.19, 0.55, 9.93], [1.74, 10.51, 2.29], [1.33, 0.39, 6.35], [4.16, 11.17, 4.57], [0.52, 5.46, 5.97], [10.51, 0.38, 9.94], [10.15, 0.91, 3.38], [5.13, 3.97, 2.1], [2.41, 7.09, 6.52], [6.79, 4.64, 3.6]], "O": [[1.3, 2.19, 9.37], [10.67, 6.16, 8.92], [0.21, 11.34, 9.61], [11.27, 4.15, 10.39], [1.14, 6.61, 6.38], [0.05, 9.04, 11.13], [6.15, 6.46, 10.68], [4.58, 1.74, 9.39], [9.05, 1.43, 4.0], [0.68, 6.53, 11.04], [10.84, 1.64, 2.47], [1.67, 1.57, 5.72], [9.68, 10.63, 0.77], [4.03, 8.29, 2.34], [1.96, 8.41, 9.57], [10.61, 6.32, 3.29], [3.68, 10.82, 5.81], [6.93, 7.34, 6.05], [7.32, 3.41, 3.82], [0.78, 4.96, 4.73], [4.25, 8.07, 9.88], [6.46, 2.96, 7.97], [8.51, 7.82, 3.05], [6.57, 9.04, 10.56], [1.78, 0.23, 7.62], [2.19, 3.97, 6.88], [3.32, 6.36, 7.26], [6.34, 7.64, 8.3], [4.14, 6.53, 0.83], [10.4, 1.7, 10.31], [9.37, 11.13, 9.99], [9.88, 3.94, 4.2], [3.99, 0.91, 4.04], [4.82, 10.23, 3.83], [1.76, 5.27, 9.08], [0.74, 10.76, 1.41], [1.45, 10.06, 3.56], [3.46, 9.55, 8.17], [3.04, 10.71, 1.9], [10.5, 11.13, 3.68], [8.89, 4.24, 8.19], [7.54, 11.23, 0.01], [4.1, 2.22, 6.86], [2.33, 8.11, 0.73], [0.29, 4.06, 2.36], [11.01, 4.88, 6.7], [5.35, 8.94, 6.51], [2.76, 8.3, 6.01], [5.12, 11.22, 10.43], [7.09, 5.04, 6.49], [2.88, 0.16, 9.99], [5.62, 4.45, 0.9], [1.94, 1.94, 2.75], [4.34, 2.87, 2.18], [6.76, 6.84, 1.7], [5.54, 10.15, 1.27], [10.77, 8.74, 4.53], [5.48, 4.7, 3.22], [7.58, 5.76, 3.66], [0.87, 2.36, 0.45], [3.25, 3.29, 4.59], [10.78, 8.58, 2.0], [0.54, 10.91, 5.8], [8.95, 6.5, 6.9], [4.2, 4.23, 8.57], [8.37, 2.76, 6.11]], "Si": [[5.84, 7.8, 9.82], [0.06, 10.18, 4.43], [11.11, 4.82, 3.62], [1.57, 0.6, 9.15], [3.81, 9.4, 6.61], [11.03, 9.77, 0.96], [4.37, 9.87, 2.33], [1.28, 8.02, 11.0], [9.88, 5.44, 7.71], [0.61, 2.51, 2.03], [4.86, 2.78, 8.2], [7.68, 3.71, 7.23], [10.13, 7.86, 3.28], [5.71, 6.08, 0.7], [0.21, 2.63, 10.51], [2.79, 2.72, 6.03], [8.69, 2.91, 4.53], [6.18, 10.42, 11.32], [2.88, 4.95, 7.98], [3.4, 2.25, 3.36], [0.36, 5.54, 9.83]]}}, "density": {"method": "The volume that VASP's r²SCAN+rVV10 gave after the learned potential's quench.", "known_error": "It was 4% from the measured density (root mean square) in 45 oxide glasses and dense films.", "g_per_cm3": 1.99}, "thermal_conductivity": {"method": "Calculated by the harmonic theory of Allen and Feldman, in r²SCAN+rVV10 without spin, by our plane-wave PAW DFT code. That relaxed the cell's atoms again at its volume, to 0.003 eV/Å, and found its force constants by perturbation theory, at 500 eV and Γ. They were interpolated to 4×4×4 wavevectors, with the long-ranged forces of the Born charges. A mode's diffusivity sums its couplings to the others by the heat flux, and we gave that sum's delta function a Gaussian's standard deviation of 1.7 meV, which is four spacings of the lower half of the modes. The modes have Bose–Einstein statistics, and the structure is frozen at every temperature. Anharmonicity, the long free paths of sound waves, any electrons' heat and a film's interfaces are left out.", "known_error": "It usually reads low, and it failed its check on films. For about 55 bulk oxide glasses at room temperature, it gave a median 0.8 of the measured value, and 0.65 to 1.1 for eight in ten. About a quarter of those were measured as diffusivities, which we multiplied by our own heat capacities. For 19 oxide and nitride films the median was 0.8 too, but that range was 0.5 to 1.6, and it predicted the changes between one laboratory's films no better than assuming none. In–Zn and In–Ga–Zn oxides read 0.45 to 0.75, and no oxide of Hf or Zr could be checked. Other temperatures are nearly unchecked, and the cold values can be much lower still, as Si₃N₄'s was at 100 K.", "cautions": ["Some of these results are doubtful; see the notes after them."], "at_300_k_w_per_m_k": 0.671, "along_x_y_and_z_at_300_k_w_per_m_k": [0.758, 0.649, 0.608], "by_temperature_w_per_m_k": {"100 K": 0.338, "150 K": 0.461, "200 K": 0.551, "250 K": 0.618, "300 K": 0.671, "400 K": 0.749, "500 K": 0.802, "600 K": 0.839}, "notes_on_the_results": {"cautions": ["In this cell, some interpolated modes away from Γ are imaginary, and are left out."]}}, "dielectric_response": {"method": "Perturbation theory in r²SCAN+rVV10 by our DFT code, on a shifted 2×2×2 mesh, with the ions' part from the harmonic modes at Γ. One soft mode can dominate that part in a cell.", "known_error": "These weren't themselves checked against measurements. In 356 oxide cells both constants were a median 2% above those of a method in VASP, whose static constant erred by about 25% against measured oxides. That one was 1.6 to 1.8 times too high for five of nine films with much La or Zr, and only 0.4 to 0.6 of the four highest measured constants, those of Nb₂O₅, SrTa₂O₆, LaLuO₃ and a bismuth borate.", "electronic_dielectric_constant": 2.07, "static_dielectric_constant": 3.43, "mean_born_charges_e": {"B": 2.2, "O": -1.56, "Si": 3.21}}, "run_times": ["r²SCAN+rVV10 relaxation, perturbation theory with a field and Allen–Feldman sums in our DFT code (103 atoms): 436 s on 16 vCPUs (AMD EPYC)."]}